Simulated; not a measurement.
{"formula": "SrPTe3", "space_group": "P2_1/c", "property": "point defect", "of": {"defect": "Ge on P's site"}, "method": {"name": "r²SCAN+rVV10 supercell at one k-point, searched from several starting structures in PBEsol, corrected for its size, and set against HSE06's band edges", "program": "VASP 6.6.1, with our DFT code for the band edges and the permittivity, and pydefect 0.10.1 for the correction", "known_error": "Twenty-four acceptors' levels were 0.26 eV from measured ones on average, and mostly too deep; formation energies were 0.5 eV off for Schottky and Frenkel pairs, nearly all in halides, and a like calculation of neutral oxygen vacancies was 0.8 eV off."}, "notes": ["Charges from +1 to −1 were calculated, in a supercell of 60 atoms whose images lie 11.2 Å apart. There, at one mean-value k-point, away from Γ, VASP relaxed eight defect structures with PBEsol, and then, with r²SCAN+rVV10, the best at each charge that the defect held. A relaxation stops, often at its first step in the second functional, once it is predicted to gain under 4 meV more in the first or 8 meV in the second, and that gain is counted. One that runs out of steps may have up to 50 meV left. The size correction (after Kumagai and Oba) uses a static permittivity of 11.3 to 13.6 by axis.", "Only the nearest neighbours are listed, so longer bonds may be left out.", "The remaining notes are on the crystal's structure and ground state.", "The gap in r²SCAN+rVV10 is typically 20 to 30% too narrow, by our tests."], "caution": "Some of these results are doubtful; see the notes after them.", "values": {"stable_charges": null, "transition_levels": null, "formation_energy_with_fermi_level_at_valence_band_top_eV": null, "formation_energy_with_fermi_level_in_mid_gap_eV": null}, "structure": {"cell": {"a": 7.653, "b": 8.181, "c": 12.729, "beta": 124.59}, "sites": [["Sr", "4e", 0.2223, 0.1022, 0.2546], ["P", "4e", 0.1124, 0.6027, 0.0591], ["Te", "4e", 0.1226, 0.1913, 0.9482], ["Te", "4e", 0.2696, 0.715, 0.9503], ["Te", "4e", 0.3774, 0.0102, 0.7705]], "relaxed_in": "r²SCAN+rVV10", "starting_structure": "a calculated one from the Alexandria database"}, "ground_state": {"method": "r²SCAN+rVV10", "program": "our DFT code", "energy_above_hull_meV_per_atom": 32, "magnetic_order": "none"}, "notes_on_the_results": {"notes": ["The band edges are HSE06's, by our DFT code, 1.9 eV apart. Aligned by the mean electrostatic potential, HSE06's valence-band top lies 0.26 eV below r²SCAN+rVV10's, and its conduction-band bottom 0.17 eV above r²SCAN+rVV10's, whose gap is 1.42 eV with the supercell's settings. These values leave out spin–orbit coupling, which narrows the ground state's gap by 0.06 eV. Unless it is said below, a deep level stays put while those edges move, so its depth changes by that edge's shift.", "The defect's levels aren't settled, since at a charge of +1 the whole cell rearranged. Started from the same rearrangement, the perfect supercell gains nothing that matters in PBEsol, so the rearrangement is the defect's own, and reaches too far for this cell.", "The study goes on without counting those runs of the defect, so none of the numbers below is settled. That leaves no calculated state at a charge of +1, though one there may be stable. It may lie far lower, so any formation energy below may be far too high, and any charge beyond those that were calculated is a guess. As the Fermi level rises through the gap, the defect's charge goes from 0 to −1. (0/−1) is shallow: no deeper state of its hole was found, and a hydrogen-like model with a calculated band mass of 0.89 free-electron masses binds it by roughly 0.08 eV.", "At a charge of −1, it has 1 P at 2.37 Å and 3 Te at 2.54 to 2.57 Å, where P had 1 P at 2.26 Å and 3 Te at 2.43 to 2.47 Å.", "Formation energy, not settled: −0.07 eV with the Fermi level in mid-gap (0.77 eV at the valence-band top and −1.00 eV at the conduction-band bottom), under the conditions of growth that favour the defect most, with chemical potentials, counted from the elements at 0 K, of −0.14 eV for Ge and 0.00 eV for P, in equilibrium with elemental P, elemental Te and solid GeTe from Alexandria. Where the energy is below zero, the defect would form until it had moved the Fermi level. These energies put the crystal 32 meV per atom above its competing phases of other formulas, so it is taken as level with them, which narrows the chemical potentials' range or fixes them.", "At a charge of +1 at least one starting structure didn't settle, or rearranged the whole cell, and is left out.", "These further numbers aren't settled. A state at a charge of +1 isn't counted, since the whole cell rearranged. If it is counted, then by r²SCAN+rVV10's own states, at +1 and −1, the uncounted state at a charge of +1 misses being stable by 1.11 eV."]}, "run_times": {"this_property": ["Our DFT code, r²SCAN single point (20 atoms, 18 k-points): 14 s on 4 vCPUs (Intel Xeon).", "Our DFT code, r²SCAN single point (20 atoms, 60 k-points): 16 s on 16 vCPUs (AMD EPYC).", "Our DFT code, r²SCAN single point with band energies, 4 runs (20 atoms): from 18 s (36 k-points, bands at 4 k-points) to 29 s (18 k-points, bands at 70 k-points) on 16 vCPUs, summing to 96 s.", "Our DFT code, r²SCAN single point with band energies (20 atoms, 18 k-points, bands at 8 k-points): 21 s on 4 vCPUs (Intel Xeon).", "Our DFT code, HSE06 single point with band energies (20 atoms, 24 k-points, bands at 6 k-points): 9.5 min on 32 vCPUs (Intel Xeon).", "Our DFT code, r²SCAN DFPT Γ-point phonons, permittivity and Born charges with their ground state (20 atoms, 24 k-points, further k-points of its own for the field's response): 1.8 min on 16 vCPUs (AMD EPYC).", "pydefect, finite-size charge corrections, 8 runs: 1 to 3 s each on 4 vCPUs (AMD EPYC), summing to 19 s.", "Its runs, timed or not, include those on the perfect crystal, and any on an element, but not those behind its hull of competing phases."]}}